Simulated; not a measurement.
{"formula": "Cu6NbVTe8", "space_group": "P-42m", "property": "point defect", "of": {"defect": "Co on Nb's site"}, "method": {"name": "DD-RSH-CAM supercell at one k-point, with the atoms held where r²SCAN+rVV10 left them after a search in PBEsol, and corrected for its size", "program": "VASP 6.6.1, with our DFT code for the band gap and the permittivities, and pydefect 0.10.1 for the correction", "known_error": "Only four levels of V to Ni in semiconductors were checked, which were 0.5 eV from measured ones on average and up to 1.2."}, "notes": ["Charges from +2 to −4 were calculated, in a supercell of 64 atoms whose images lie 11.8 Å apart. There, at one mean-value k-point, away from Γ, VASP relaxed 35 defect structures with PBEsol, and then, with r²SCAN+rVV10, the best at each charge that the defect held. A relaxation stops, often at its first step in the second functional, once it is predicted to gain under 4 meV more in the first or 8 meV in the second, and that gain is counted. One that runs out of steps may have up to 50 meV left. The size correction (after Kumagai and Oba) uses a static permittivity of 10.5 to 10.6 by axis.", "The remaining notes are on the crystal's structure and ground state.", "r²SCAN+rVV10 puts Cu's and Ag's filled d levels too high, so such a compound's gap is typically 0.6 to 1.1 eV too narrow, and can close."], "caution": "Some of these results are doubtful; see the notes after them.", "values": {"stable_charges": null, "transition_levels": null}, "structure": {"cell": {"a": 5.877, "c": 11.739}, "sites": [["Cu", "2e", 0.5, 0, 0], ["Cu", "2f", 0.5, 0, 0.5], ["Cu", "2g", 0, 0, 0.2506], ["Nb", "1a", 0, 0, 0], ["V", "1c", 0, 0, 0.5], ["Te", "4n", 0.252, 0.252, 0.3745], ["Te", "4n", 0.2606, 0.2606, 0.8691]], "relaxed_in": "r²SCAN+rVV10", "starting_structure": "a guess, made by putting other elements into another crystal's structure, and relaxing or resizing it with learned potentials"}, "ground_state": {"method": "r²SCAN+rVV10", "program": "our DFT code", "energy_above_hull_meV_per_atom": 0, "magnetic_order": "none"}, "notes_on_the_results": {"notes": ["VASP then ran DD-RSH-CAM on six of the defect's structures and on the perfect cell, with the atoms held. Those are the states that were stable in r²SCAN or might become so, with any other spin that lay lowest in PBEsol but that neither of the two could hold, and the hybrid hasn't tested any other charge. The valence-band top is the perfect cell's highest level, moved by r²SCAN's step from its k-point to the true top, and the gap of 1.4 eV is DD-RSH-CAM's by our DFT code. These values leave out spin–orbit coupling, which narrows the ground state's gap by 0.08 eV. DD-RSH-CAM's share of exact exchange falls from 100% at short range to 10% at long range, which is the inverse of the crystal's electronic permittivity, and is half way between at 0.4 Å. Where a band edge is made of d levels whose shell isn't full, DD-RSH-CAM's gap can be far too wide: by 1 to 3 eV in the monoxides from MnO to NiO (Liu et al., 2020, J. Phys.: Condens. Matter 32, 015502). In our tests it is 0.7 eV too wide in TiO₂, whose shell is empty, and in LiCoO₂, whose cobalt has no moment, it is 6.5 eV where HSE06 gives 4.2. In our tests DD-RSH-CAM gives Cu₂O its measured gap, but makes those of CuCl, CuBr and CuI 0.5 to 0.8 eV too wide.", "Its levels in DD-RSH-CAM aren't settled, since not every run finished soundly.", "Counting from the valence-band top, the study from r²SCAN+rVV10's energies, in HSE06's gap of 1.4 eV, has (+1/0) at 0.10 eV; (0/−1) at 0.56 eV; (−1/−2) at 1.27 eV. That puts (+1/0) 1.25 eV, (0/−1) 0.79 eV and (−1/−2) 0.09 eV below HSE06's conduction-band bottom. Not all of that study's levels are settled.", "These further numbers aren't settled. By DD-RSH-CAM's own states, at −1, −2 and −3, (−1/−2) lies 0.41 eV above the valence-band top, and (−2/−3) lies 0.53 eV above the valence-band top. The energy of so spread a hole depends on the cell. At its one k-point, the perfect crystal's highest filled level lies 0.27 eV below the valence-band top, and the hole gains up to 0.16 eV by exchange with itself."]}, "run_times": {"this_property": ["Our DFT code, r²SCAN DFPT permittivity and Born charges with their ground state (16 atoms, 64 k-points, further k-points of its own for the field's response): 86 s on 16 vCPUs (AMD EPYC).", "Our DFT code, RPA@r²SCAN dielectric matrix at one q-point with its ground state (16 atoms, 2 k-points, 1,691 empty bands, 150 eV screening cutoff): 72 s on 16 vCPUs (Intel Xeon).", "Our DFT code, DD-RSH-CAM single point (16 atoms, 75 k-points): 5.4 min on 16 vCPUs (Intel Xeon).", "Our DFT code, DD-RSH-CAM's screened stand-in single point with band energies (16 atoms, 75 k-points, bands at 5 k-points): 8.5 min on 32 vCPUs (AMD EPYC).", "Our DFT code, r²SCAN single point, 2 runs (16 atoms): 22 s (32 k-points) and 39 s (100 k-points) on 4 vCPUs (AMD EPYC).", "Our DFT code, r²SCAN single point with band energies (16 atoms, 64 k-points, bands at 59 k-points): 23 s on 16 vCPUs (AMD EPYC).", "Our DFT code, r²SCAN single point with band energies, 2 runs (16 atoms): 32 s (64 k-points, bands at 13 k-points) and 33 s (75 k-points, bands at 4 k-points) on 4 vCPUs (AMD EPYC).", "Our DFT code, HSE06 single point with band energies (16 atoms, 75 k-points, bands at 5 k-points): 3.9 min on 32 vCPUs (AMD EPYC).", "Our DFT code, r²SCAN DFPT Γ-point phonons, permittivity and Born charges with their ground state (16 atoms, 64 k-points, further k-points of its own for the field's response): 2.1 min on 16 vCPUs (AMD EPYC).", "pydefect, finite-size charge corrections, 40 runs: 2 to 4 s each on 4 vCPUs, summing to 1.7 min.", "Its runs, timed or not, include those on the perfect crystal, and the semilocal search for the defect's structures."]}}